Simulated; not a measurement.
{"formula": "La3ReO8", "space_group": "Cmcm", "property": "Seebeck coefficient against doping and temperature", "of": {"carriers": "electrons"}, "method": {"name": "Boltzmann equation at a constant relaxation time, on r²SCAN's bands with spin–orbit coupling", "program": "The DFT code and BoltzTraP2 26.3.1", "known_error": "In our only tests with gaps over 1 eV in r²SCAN, on three oxides and TiCoSb, whose gaps reach 2.2 eV, it fell short of all 14 measured coefficients, typically by a third."}, "notes": ["BoltzTraP2 interpolated the bands from 155 k-points that symmetry leaves distinct, and misses further points near the edges by about 1 meV.", "Each mass is that of one parabolic band with as many electrons and the same conductivity or Seebeck coefficient.", "The values without an axis are for grains of all orientations side by side.", "While one sign of carrier conducts, the coefficient depends on how the relaxation time changes with energy, and not on its length. The second set of values has scattering in proportion to the density of states, which in doped crystals missed measurements by more, nearly always falling short, and sometimes had the wrong sign.", "The highest power factor is sought among the dopings of 10¹⁷ to 10²¹ per cm³ that give the coefficient the carriers' own sign, and leave the Fermi level within 0.5 eV of the gap.", "Doping only moves the Fermi level in the static crystal's bands, which is crude at 10²¹ per cm³. Phonon drag and polarons are left out, and whether the crystal can be so doped or so heated isn't calculated.", "The remaining notes are on the crystal's structure and ground state.", "The gap in r²SCAN is typically 20 to 30% too narrow, by our tests."], "values": {"net_doping_per_cm3": [1e+18, 1e+19, 1e+20, 1e+21], "seebeck_coefficient_microvolt_per_K": {"300 K": [-671, -473, -276, -91], "600 K": [-732, -534, -335, -139], "900 K": [-770, -572, -374, -177]}, "seebeck_coefficient_with_scattering_by_density_of_states_microvolt_per_K": {"300 K": [-633, -435, -241, -68], "600 K": [-700, -501, -303, -106], "900 K": [-737, -539, -340, -142]}, "seebeck_coefficient_by_axis_microvolt_per_K": {"a": {"300 K": [-666, -468, -271, -87], "600 K": [-724, -525, -327, -128], "900 K": [-756, -557, -359, -160]}, "b": {"300 K": [-640, -442, -246, -76], "600 K": [-756, -558, -363, -198], "900 K": [-834, -636, -439, -254]}, "c": {"300 K": [-701, -503, -304, -102], "600 K": [-743, -545, -346, -142], "900 K": [-773, -574, -376, -176]}}, "conductivity_over_relaxation_time_1e18_per_ohm_m_s": {"300 K": [0.0087, 0.087, 0.86, 7.6], "600 K": [0.0067, 0.067, 0.66, 5.6], "900 K": [0.0048, 0.048, 0.47, 4.1]}, "conductivity_over_relaxation_time_by_axis_1e18_per_ohm_m_s": {"a": {"300 K": [0.017, 0.17, 1.7, 15], "600 K": [0.013, 0.13, 1.3, 10], "900 K": [0.0087, 0.087, 0.86, 7.3]}, "b": {"300 K": [0.0029, 0.029, 0.27, 1.8], "600 K": [0.002, 0.02, 0.2, 1.7], "900 K": [0.0018, 0.018, 0.18, 1.7]}, "c": {"300 K": [0.0058, 0.058, 0.6, 6.4], "600 K": [0.0053, 0.053, 0.52, 4.8], "900 K": [0.0039, 0.039, 0.39, 3.4]}}, "fermi_level_above_the_conduction_band_bottom_eV": {"300 K": [-0.14, -0.08, -0.02, 0.07], "600 K": [-0.34, -0.22, -0.1, 0.04], "900 K": [-0.56, -0.38, -0.2, -0.01]}, "conductivity_mass_in_electron_masses": {"300 K": [3.2, 3.2, 3.3, 3.7], "600 K": [4.2, 4.2, 4.3, 5.0], "900 K": [5.8, 5.9, 5.9, 6.8]}, "seebeck_mass_in_electron_masses": {"300 K": [4.0, 4.0, 3.9, 3.2], "600 K": [3.2, 3.2, 3.1, 2.7], "900 K": [2.8, 2.8, 2.8, 2.6]}, "highest_power_factor_over_relaxation_time_1e10_W_per_m_K2_s": {"300 K": 8.7, "600 K": 12, "900 K": 13}, "doping_at_that_power_factor_per_cm3": {"300 K": 4e+20, "600 K": 6e+20, "900 K": 8e+20}, "seebeck_coefficient_at_that_power_factor_microvolt_per_K": {"300 K": -168, "600 K": -187, "900 K": -193}, "gap_of_these_bands_eV": 2.21}, "structure": {"cell": {"a": 8.69, "b": 12.465, "c": 6.23}, "sites": [["La", "4c", 0, 0.1027, 0.25], ["La", "8g", 0.2238, 0.3847, 0.25], ["Re", "4c", 0, 0.6803, 0.25], ["O", "4c", 0, 0.5345, 0.25], ["O", "4c", 0, 0.8365, 0.25], ["O", "8e", 0.1641, 0, 0], ["O", "8f", 0, 0.3042, 0.0472], ["O", "8g", 0.217, 0.6877, 0.25]], "relaxed_in": "r²SCAN", "starting_structure": "a calculated one from the Materials Project"}, "ground_state": {"method": "r²SCAN", "program": "dft", "energy_above_hull_meV_per_atom": 17, "magnetic_order": "none"}, "notes_on_the_results": {"notes": ["The bands have a gap of 2.21 eV, against a gap of 2.29 eV without spin–orbit coupling. r²SCAN puts empty f bands too low and filled ones too high, so these results would be unreliable if the narrow f bands of La lay near a band edge, which this calculation doesn't tell.", "Within 0.3 eV of their bottom, the conduction bands have minima at Γ (one valley), at Γ (one valley, 0.20 eV higher) and at the zone-boundary point k = (0, 0, 0.5) (one valley, 0.26 eV higher). Here k is in the reciprocal axes of the conventional cell. Valleys with a barrier of under 15 meV between them count as one.", "The remaining notes are on the crystal's structure and ground state.", "The crystal's relaxation began in space group P2_1/m with 24 atoms in the primitive cell, and ended within 0.03 Å of the higher symmetry of space group Cmcm.", "The crystal lies 17 meV per atom above another structure of this formula, one built by analogy with a form of Pr₃ReO₈, in space group P2_1/c."]}, "run_times": {"this_property": ["r²SCAN+SOC single point with band energies, 2 runs (24 atoms, 30 k-points): 43 s (bands at 39 k-points) and 3.0 min (bands at 152 k-points) on 16 vCPUs (Intel Xeon).", "BoltzTraP2, band interpolation and Boltzmann transport (24 atoms, 24 bands, 155 irreducible k-points): 5 s on 4 vCPUs (Intel Xeon).", "BoltzTraP2, band interpolation and search for valleys (24 atoms, 24 bands, 155 irreducible k-points): 2 s on 4 vCPUs (Intel Xeon).", "Together these used 60 vCPU-minutes."]}}